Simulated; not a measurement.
{"formula": "La2PdCuAs2O2", "space_group": "P-4m2", "property": "Bader charges", "method": {"name": "r²SCAN, with Bader's analysis of the density", "program": "our DFT code", "known_error": "In our tests on over 100 crystals, our DFT code's and VASP's mean charges of an element differed by 0.01 e in the median, and by about 0.3 e at most, in perchlorates, where our DFT code's match a calculation with all the electrons."}, "notes": ["A Bader charge is not an oxidation state: in a salt it's usually smaller, and in an alloy it also counts how the atoms share the space.", "Our own script averages the atoms' charges, and gives any maximum of the density on a bond between two like atoms of a non-metal or metalloid to those atoms.", "Electrons between the atoms, as in an electride, count as an atom's unless the density has a maximum there.", "The remaining notes are on the crystal's structure and ground state.", "r²SCAN binds monovalent Cu in oxides too weakly against divalent Cu and the metal, by about 0.1 eV for each Cu atom in our test against measurement. So it makes Cu₂O unstable against CuO and Cu, though the real one is stable."], "structure": {"cell": {"a": 4.174, "c": 8.434}, "sites": [["La", "2g", 0, 0.5, 0.36], ["Pd", "1a", 0, 0, 0], ["Cu", "1b", 0.5, 0.5, 0], ["As", "2g", 0, 0.5, 0.8458], ["O", "1c", 0.5, 0.5, 0.5], ["O", "1d", 0, 0, 0.5]], "relaxed_in": "r²SCAN", "starting_structure": "a calculated one from the Open Quantum Materials Database"}, "values": {"mean_charges_e": {"La": 2.0, "Pd": -0.3, "Cu": 0.2, "As": -0.6, "O": -1.35}, "mean_basin_volumes_Å3": {"La": 19.7, "Pd": 19.0, "Cu": 13.7, "As": 23.8, "O": 13.6}}, "ground_state": {"method": "r²SCAN", "program": "our DFT code", "energy_above_hull_meV_per_atom": 7, "magnetic_order": "none"}, "run_times": {"this_property": ["Our DFT code, r²SCAN single point with Bader charges (8 atoms, 576 k-points): 26 s on 4 vCPUs (AMD EPYC)."]}}